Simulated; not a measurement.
{"formula": "RhPdZnSn", "space_group": "I-4m2", "property": "relaxed structure and formation energy", "method": {"name": "r²SCAN", "program": "dft", "known_error": "On alloys and other crystals with few anions or none in our tests, it missed measured formation enthalpies by 0.05 eV per atom and volumes by 1.5% on average. Its competing phases and elements may have used any of our builds. Put on one zero, their energies agreed within 0.13 meV per atom in nine of ten, but about one magnetic run in fifty ended in another state."}, "notes": ["The values with spin–orbit coupling rest on a further run, with no atom moved. All the others leave it out.", "The hull is built from a list of measured and predicted phases of these elements, in the same method. Most of those were relaxed by a learned potential and then loosely by DFT, which in a few left the potential's cell as it was.", "In our tests the cohesive energies of 22 transition metals missed by 0.4 eV per atom on average, and a compound carries its elements' errors in proportion.", "The states at the Fermi level are averaged over about 0.1 eV.", "Our list of phases has no other structure of this formula, so none was compared.", "r²SCAN puts grey tin, the reference for Sn, about 0.1 eV per atom too far below white tin, the metal (against the real difference in Mehl et al., arXiv:2010.07168). So a metal's formation energy can be about 0.1 eV too high for each Sn atom, as our fit to measured intermetallics also finds, with a wide scatter. That changes its energy above the hull only where elemental Sn is a competing phase."], "values": {"formation_energy_eV_per_atom": -0.466, "energy_above_hull_meV_per_atom": 80, "cohesive_energy_eV_per_atom": 4.03, "band_gap_eV": 0.0, "states_at_fermi_level_per_eV_per_atom": 0.38, "unenhanced_sommerfeld_coefficient_mJ_per_K2_per_mol_of_atoms": 0.89, "density_g_per_cm3": 10.6, "volume_Å3_per_atom": 15.41, "magnetic_order": "none", "formation_energy_with_spin_orbit_eV_per_atom": -0.462, "band_gap_with_spin_orbit_eV": 0.0, "states_at_fermi_level_with_spin_orbit_per_eV_per_atom": 0.38, "dimensions_of_bonding": 3, "is_polar": false, "nearest_neighbours_Å": {"Pd–Zn": 2.73, "Rh–Sn": 2.73, "Rh–Zn": 2.73}, "neighbours": {"Rh": "4 Zn at 2.73 Å, 4 Sn at 2.73 Å and 4 Pd at 2.96 Å [cuboctahedron]", "Pd": "4 Zn at 2.73 Å, 4 Sn at 2.73 Å and 4 Rh at 2.96 Å [cuboctahedron]", "Zn": "4 Rh at 2.73 Å, 4 Pd at 2.73 Å and 4 Sn at 2.96 Å [cuboctahedron]", "Sn": "4 Rh at 2.73 Å, 4 Pd at 2.73 Å and 4 Zn at 2.96 Å [cuboctahedron]"}, "lowest_mixture_of_other_formulas": [{"formula": "RhPdSn2", "space_group": "Pmc2_1", "share_of_atoms": 0.4, "formation_energy_eV_per_atom": -0.511, "structure_is_by_analogy": true}, {"formula": "PdZn", "space_group": "P4/mmm", "share_of_atoms": 0.3, "formation_energy_eV_per_atom": -0.596, "structure_is_from": "the Materials Project"}, {"formula": "Rh3Zn2Sn", "space_group": "P-3m1", "share_of_atoms": 0.3, "formation_energy_eV_per_atom": -0.543, "structure_is_by_analogy": true}], "energy_above_that_mixture_meV_per_atom": 80}, "structure": {"cell": {"a": 4.184, "c": 7.045}, "sites": [["Rh", "2a", 0, 0, 0], ["Pd", "2b", 0, 0, 0.5], ["Zn", "2c", 0, 0.5, 0.25], ["Sn", "2d", 0, 0.5, 0.75]], "relaxed_in": "r²SCAN", "before_relaxation": {"source": "a calculated one from the Alexandria database", "space_group": "I-4m2", "cell": {"a": 4.208, "c": 7.174}, "sites": [["Rh", "2a", 0, 0, 0], ["Pd", "2b", 0, 0, 0.5], ["Zn", "2c", 0, 0.5, 0.25], ["Sn", "2d", 0, 0.5, 0.75]]}}, "notes_on_the_results": {"notes": ["DFT reaches this structure both by itself and after a learned potential has taken the relaxation's first steps. No distortion of lower symmetry was looked for, except any that an order of spins or orbitals brings, so the crystal may be unstable against one.", "The formation energy is relative to fcc Rh, fcc Pd (ferromagnetic in r²SCAN, unlike the real metal; the moments lower that metal by about 10 meV per Pd atom), hcp Zn and grey Sn.", "No lower state came from starting with parallel or opposed spins."]}, "run_times": {"relaxation_and_ground_state": ["The learned potential PET-MAD, first guess at the structure, which DFT may not use (4 atoms): 17 s on 4 vCPUs (AMD EPYC).", "r²SCAN single point, 9 runs: from 6 s (4 atoms, 600 k-points, light settings) to 31 s (8 atoms, 300 k-points, spin-polarised, light settings) on 4 vCPUs (AMD EPYC), summing to 2.0 min.", "r²SCAN relaxation, 3 runs (4 atoms): from 8 s (245 k-points, 4 steps) to 17 s (600 k-points, 10 steps) on 4 vCPUs (AMD EPYC), summing to 36 s.", "r²SCAN relaxation (4 atoms, 3,456 k-points, 5 steps): 13 s on 16 vCPUs (AMD EPYC).", "r²SCAN single point with band energies (4 atoms, 800 k-points, bands at 301 k-points): 16 s on 4 vCPUs (AMD EPYC).", "r²SCAN single point with density of states (4 atoms, 14×14×14 k-mesh): 22 s on 4 vCPUs (AMD EPYC).", "r²SCAN+SOC single point with density of states (4 atoms, 14×14×14 k-mesh): 18 s on 16 vCPUs (AMD EPYC).", "Together these used 22 vCPU-minutes."]}}